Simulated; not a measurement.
{"reaction": "[Cu(C₃H₄N₂)(H₂O)₂]⁺ + C₃H₄N₂ ⇌ [Cu(C₃H₄N₂)₂]⁺ + 2 H₂O", "what": "Binding of C₃H₄N₂, to give Cu(I) with 2 × imidazole, at a net charge of +1", "ligand": {"name": "imidazole", "as_a_neutral_molecule": "C₃H₄N₂", "SMILES_without_its_movable_protons,_and_with_its_donors_numbered": "c1c[n-:1]c[n:2]1"}, "about": "An equilibrium in water at 25 °C and infinite dilution, of the sort that decides what wet etches, cleans and polishes dissolve and keep in solution. A complex here has one central atom, and is given in its lowest form found, with whatever number of bound waters that has. Ions and ligands are crossed to fill series, so many of these species would really precipitate, polymerise or react further, or form too slowly to be seen, and none of that is considered.", "series": ["Binding of C₃H₄N₂, to give M(I) with 2 × imidazole, at a net charge of +1", "Binding of L, with a charge of 0, to give Cu(I) with 2 × L, at a net charge of +1", "Binding of C₃H₄N₂, to give Cu(I) with n × imidazole, at a net charge of +1"], "method": {"solvent": "There are two models of the water, both inside a continuum. The fuller one gives each solute 12 explicit outer waters, beyond any that are bound to its centre. The other has no outer waters. The continuum has no hydrogen bonds, and hydrates small or highly charged ions too weakly, so without outer waters a reaction that neutralises charge is often too favourable by many powers of ten.", "structures": "The learned potential OrbMol-v2, with a cheap continuum and corrections from DFT, searched the number of bound waters, the donors, the protons' places, the shape and the conformation. The lowest forms were then relaxed in B3LYP-D4 by PySCF, in C-PCM water with SMD's radii, with def2-SVP on H to F, def2-TZVP on heavier atoms (less the main groups' f functions), and diffuse functions on N, chalcogens and halogens. They were ranked by their free energy in ωB97M-V, the main method, less 8 kJ/mol for each bound water, which is our estimate of its gain from outer waters. The lowest was given outer waters, as were any close second and any likely form with one or two more bound waters, which may last only among outer ones. The lowest of those was then taken, by that method and the potential's vibrations, or by DFT's own where those were in doubt. It's used in every method. The model with no outer waters uses the form from which that cluster was begun, which needn't be its own lowest. Except under its clusters, a species is described below as it is with no outer waters.", "outer_waters": "The learned potential searched about 250 arrangements of the outer waters on that form, and B3LYP-D4 relaxed the whole of the likeliest cluster in which the solute keeps its protons and ligands. Its vibrations are from one-sided differences of DFT's forces, less the potential's estimate of their anharmonic error. A solute X has the chemical potential of X(H₂O)₁₂, less that of (H₂O)₁₂ at a twelfth of the liquid's concentration. One minimum so stands for the liquid's many arrangements. Bound waters may come off as it relaxes, which leaves more than 12 outer ones, and those further ones are subtracted at water's own chemical potential. The solute's conformation isn't searched again among the waters, so it may keep an inner hydrogen bond that they would really open. A free ligand, or an ion with only water's ligands, usually has the mean of two or three independent searches. Any CCSD(T) value with outer waters is ωB97M-V's, plus what CCSD(T) changes in the reaction without them, in which each proton is for this counted as H₃O⁺ less H₂O. There is none if a species has another form among the waters.", "free_energies": "All methods share the terms for nuclear motion: a rigid rotor with B3LYP-D4's unscaled harmonic vibrations, from differences of its forces, with Grimme's free-rotor entropy for modes under about 100 cm⁻¹. Small imaginary wavenumbers, which waters' nearly free turns often give, count as real. The terms include the spin's multiplicity and the symmetry number, which for a complex and its clusters is that of its donors on the nearest ideal polyhedron, halved if it's chiral and its ligand isn't. A linear complex has the whole molecule's, if that is larger. Other forms, conformers and orbital degeneracy aren't counted. Solutes are at 1 mol/L, and water is the pure liquid.", "energies": "Final energies are single points by PySCF, in the def2-TZVPD basis with density fitting, in SMD's continuum of water at 25 °C, with SMD18's radii for Br and I and at least 2 Å for each metal. Elements past Kr have def2's scalar-relativistic core potentials, and there is no other relativity, no spin–orbit coupling and no counterpoise correction. The second continuum is C-PCM, with 1.2 times the van der Waals radii (1.32 Å for H, and at least 2.4 Å for metals) and no surface tensions. The values in a vacuum are on the same structures. There most ions with two or more negative charges don't bind their last electrons, which only the basis holds in. CCSD(T) is a composite estimate of its basis limit in a vacuum, with ωB97M-V's solvation energy added: Hartree–Fock in quadruple zeta, MP2's correlation extrapolated from triple and quadruple zeta (both by PySCF), and Psi4's DLPNO-CCSD(T) less its local MP2 in triple zeta, with its normal cut-offs, but for a tight one on pairs and looser ones on triples. The bases are jun-cc-pV(n+d)Z for H, B to F and Al to Cl, cc-pwCVnZ for the d block, and aug-cc-pwCVnZ less its highest diffuse shell for the heavier p block, with core potentials from Cu on. The d block's outer cores and the heavier p block's d shells are correlated, and other cores are frozen. On 14 small reactions of ours, the local approximation was 0.014 eV (0.6% of their mean size) from canonical CCSD(T) on average, and at most 0.04 eV (3%), and bound every complex a little too weakly.", "water": "With outer waters, a water molecule's chemical potential is the step from (H₂O)₁₂ to (H₂O)₁₃, by the means of about 16 searches of each. Without them, it's that of one molecule in the continuum, at 55.34 mol/L.", "properties": "Charges, spins and Wiberg's bond orders are of ωB97M-V's orbitals in SMD, in intrinsic atomic orbitals that are built on the free atoms' Hartree–Fock orbitals. The frontier levels are that calculation's too, where the lowest empty one is often a diffuse state, and the dipole is about the centre of mass.", "tests": "Of 464 species that were searched again with twice the starts, 13 came out over 14 kJ/mol lower with outer waters, which is 2.5 powers of ten in a constant, and 13 as much higher. The largest fall was 25 kJ/mol. Of 925 searches of outer waters on ions that had several, 1 ended over 25 kJ/mol above their middle one, or the lower of two. Such a stray is left out, but wouldn't be noticed in a complex with a ligand, which nearly always has only one. In 189 reactions with no outer waters, ωB97M-V/def2-QZVPPD was 2.9 kJ/mol from the main method on average (4.2% of their free energies' mean size). In 189 reactions with no outer waters, ωB97M-V by Psi4 was 0.9 kJ/mol from the main method on average (1.3% of their free energies' mean size).", "runs": "The runs below include those on rival forms, whose warnings needn't apply to the forms that are used."}, "doubts": ["Some of these results are doubtful; see the notes after them."], "results": [{"model": "with 12 outer waters", "equation": "[Cu(C₃H₄N₂)(H₂O)₂]⁺ + C₃H₄N₂ ⇌ [Cu(C₃H₄N₂)₂]⁺ + 2 H₂O", "known_error": "Against 553 binding constants that were measured, or follow from measured constants, ωB97M-V's values with 12 outer waters were 2.5 powers of ten off on average (50% of their mean size), with a mean error of +1.8. The other methods' average misses were: PBE0-D3(BJ) 3.3, r²SCAN-D4 2.9, CCSD(T) 2.5 (on 131). Between like-charged cases that differ only in the ion or the ligand, the 2741 changes were off by 67% of their measured mean size, and 92% of the 1754 of a power of ten or more had the right sign. Within one oxidation state, the 2708 changes were off by 67% of their measured mean size, and 92% of the 1736 of a power of ten or more had the right sign. The check of ωB97M-V, whose marks were 2 powers of ten, 50% and 85%, was missed. For the 270 with a ligand that we class, like this one, as binding by one donor, the mean error was +0.3, with a standard deviation of 1.9. For the 8 with this case's charges, the mean error was +0.3, with a standard deviation of 1.5. For the 5 with this ion, the mean error was −1.1, with a standard deviation of 1.3. For the 24 with this ligand, the mean error was +1.0, with a standard deviation of 1.2.", "scatter": "Independent searches of one solute's outer waters scatter by about 6 kJ/mol, which here is a standard deviation of about 1.5 in the value.", "log₁₀ K of binding": {"ωB97M-V": 5.5, "PBE0-D3(BJ)": 6.3, "r²SCAN-D4": 5.6, "CCSD(T)": 7.9}, "agreement": "The 4 methods agree in sign, and span 2.4, or 44% of ωB97M-V's value. They share the structures and the model of the water, whose errors aren't in that spread."}, {"model": "with no outer waters", "equation": "[Cu(C₃H₄N₂)(H₂O)₂]⁺ + C₃H₄N₂ ⇌ [Cu(C₃H₄N₂)₂]⁺ + 2 H₂O", "known_error": "Against 553 binding constants that were measured, or follow from measured constants, ωB97M-V's values with no outer waters were 9.3 powers of ten off on average (185% of their mean size), with a mean error of +9.3. The other methods' average misses were: PBE0-D3(BJ) 10.0, r²SCAN-D4 10.1, LC-ωPBE-D3(BJ) 10.4, CCSD(T) 9.1 (on 188). Between like-charged cases that differ only in the ion or the ligand, the 2741 changes were off by 121% of their measured mean size, and 93% of the 1754 of a power of ten or more had the right sign. Within one oxidation state, the 2708 changes were off by 120% of their measured mean size, and 93% of the 1736 of a power of ten or more had the right sign. The check of ωB97M-V, whose marks were 2 powers of ten, 50% and 85%, was missed. For the 270 with a ligand that we class, like this one, as binding by one donor, the mean error was +6.9, with a standard deviation of 5.1. For the 8 with this case's charges, the mean error was +3.2, with a standard deviation of 1.3. For the 5 with this ion, the mean error was +1.9, with a standard deviation of 2.8. For the 24 with this ligand, the mean error was +1.2, with a standard deviation of 1.1.", "log₁₀ K of binding": {"ωB97M-V": 7.2, "PBE0-D3(BJ)": 8.4, "r²SCAN-D4": 7.8, "LC-ωPBE-D3(BJ)": 9.1, "CCSD(T)": 9.5}, "agreement": "The 5 methods agree in sign, and span 2.3, or 32% of ωB97M-V's value. They share the structures and the model of the water, whose errors aren't in that spread.", "in_another_continuum": {"ωB97M-V in C-PCM": 8.3}}], "free_energy's_parts_kJ_per_mol": {"ωB97M-V energy in a vacuum": -81.8, "ωB97M-V SMD solvation": 42.1, "B3LYP-D4 nuclear motion, with spin and symmetry": -1.4, "total with no outer waters": -41.1, "ωB97M-V change to the model with outer waters": 9.5, "total with 12 outer waters": -31.6}, "species": [{"species": "[Cu(C₃H₄N₂)(H₂O)₂]⁺", "spin": "singlet", "coordination_number": 3, "shape": "distorted T-shaped", "opposite_each_other": ["H₂O and ring N of C₃H₄N₂"], "bonds_to_the_centre": [{"donor": "ring N of C₃H₄N₂", "B3LYP-D4_lengths_Å": [1.906], "ωB97M-V_bond_orders": [0.28]}, {"donor": "H₂O", "B3LYP-D4_lengths_Å": [1.976, 2.325], "ωB97M-V_bond_orders": [0.17, 0.06]}], "ωB97M-V_charges_e": {"Cu": 0.72, "C₃H₄N₂": 0.15, "H₂O, on average": 0.06}, "the_ligands'_movable_protons_are_on": {"ring N": 1}, "most_positive_proton": {"on": "O", "ωB97M-V_charge_e": 0.441, "B3LYP-D4_bond_length_Å": 0.971}, "ωB97M-V_levels_eV": {"highest filled": -8.844, "lowest empty": 0.556}, "ωB97M-V_dipole_D": 4.77, "ωB97M-V_SMD_solvation_energy_kJ_per_mol": -261.0, "CCSD_T1_diagnostic": 0.0157, "B3LYP-D4_zero_point_energy_kJ_per_mol": 318.0, "symmetry_number": 1, "searched": {"relaxations by the learned potential": 528, "constitutions ranked by DFT": 21, "forms that DFT began to relax": 10}, "other_forms": [{"form": "[Cu(C₃H₄N₂)(H₂O)₃]⁺", "spin": "singlet", "shape": "tetrahedral", "donors": {"ring N of C₃H₄N₂": 1, "H₂O": 3}, "the_ligands'_movable_protons_are_on": {"ring N": 1}, "free_energy_above_it_with_no_outer_waters_kJ_per_mol": {"ωB97M-V": 9.8, "PBE0-D3(BJ)": 10.9, "r²SCAN-D4": 6.4, "LC-ωPBE-D3(BJ)": 12.8}}, {"form": "[Cu(C₃H₄N₂)(H₂O)]⁺", "spin": "singlet", "shape": "linear", "donors": {"ring N of C₃H₄N₂": 1, "H₂O": 1}, "the_ligands'_movable_protons_are_on": {"ring N": 1}, "free_energy_above_it_with_no_outer_waters_kJ_per_mol": {"ωB97M-V": -4.0, "PBE0-D3(BJ)": -5.2, "r²SCAN-D4": -0.1, "LC-ωPBE-D3(BJ)": -6.3}}], "forms_compared_with_outer_waters": {"about": "Each is from its own search, and as DFT left it. Their free energies are by ωB97M-V and the learned potential's vibrations, and are unsure by about 10 kJ/mol. ", "forms": [{"form": "[Cu(C₃H₄N₂)(H₂O)₂]⁺", "spin": "singlet", "shape": "T-shaped", "donors": {"ring N of C₃H₄N₂": 1, "H₂O": 2}, "the_ligands'_movable_protons_are_on": {"ring N": 1}, "free_energy_kJ_per_mol": 0}, {"form": "[Cu(C₃H₄N₂)(H₂O)₃]⁺", "spin": "singlet", "shape": "seesaw", "donors": {"ring N of C₃H₄N₂": 1, "H₂O": 3}, "the_ligands'_movable_protons_are_on": {"ring N": 1}, "free_energy_kJ_per_mol": 15}]}, "its_clusters_with_outer_waters": [{"hydrogen_bonds_given_to_the_outer_waters": 5, "hydrogen_bonds_taken_from_them": 2, "ωB97M-V_charge_on_them_e": 0.22, "B3LYP-D4_bonds_to_the_centre_Å": {"ring N of C₃H₄N₂": [1.897], "H₂O": [1.937, 2.436]}, "ωB97M-V_chemical_potential_less_that_with_no_outer_waters_kJ_per_mol": 3.3}]}, {"species": "C₃H₄N₂", "spin": "singlet", "the_ligands'_movable_protons_are_on": {"ring N": 1}, "most_positive_proton": {"on": "N", "ωB97M-V_charge_e": 0.364, "B3LYP-D4_bond_length_Å": 1.018}, "ωB97M-V_most_negative_donor's_charge_e": -0.49, "ωB97M-V_levels_eV": {"highest filled": -8.855, "lowest empty": 1.302}, "ωB97M-V_dipole_D": 5.42, "ωB97M-V_SMD_solvation_energy_kJ_per_mol": -39.2, "CCSD_T1_diagnostic": 0.0121, "B3LYP-D4_zero_point_energy_kJ_per_mol": 186.9, "symmetry_number": 1, "searched": {"relaxations by the learned potential": 132, "constitutions ranked by DFT": 1, "forms that DFT began to relax": 1}, "its_clusters_with_outer_waters": [{"hydrogen_bonds_given_to_the_outer_waters": 1, "hydrogen_bonds_taken_from_them": 1, "ωB97M-V_charge_on_them_e": -0.06, "ωB97M-V_chemical_potential_less_that_with_no_outer_waters_kJ_per_mol": 12.3}, {"hydrogen_bonds_given_to_the_outer_waters": 1, "hydrogen_bonds_taken_from_them": 2, "ωB97M-V_charge_on_them_e": -0.07, "ωB97M-V_chemical_potential_less_that_with_no_outer_waters_kJ_per_mol": 14.3}, {"hydrogen_bonds_given_to_the_outer_waters": 1, "hydrogen_bonds_taken_from_them": 2, "ωB97M-V_charge_on_them_e": -0.08, "ωB97M-V_chemical_potential_less_that_with_no_outer_waters_kJ_per_mol": 11.4}]}, {"species": "[Cu(C₃H₄N₂)₂]⁺", "spin": "singlet", "coordination_number": 2, "shape": "linear", "bonds_to_the_centre": [{"donor": "ring N of C₃H₄N₂", "B3LYP-D4_lengths_Å": [1.889, 1.889], "ωB97M-V_bond_orders": [0.28, 0.28]}], "ωB97M-V_charges_e": {"Cu": 0.68, "C₃H₄N₂, on average": 0.16}, "the_ligands'_movable_protons_are_on": {"ring N": 2}, "most_positive_proton": {"on": "N", "ωB97M-V_charge_e": 0.377, "B3LYP-D4_bond_length_Å": 1.019}, "ωB97M-V_levels_eV": {"highest filled": -9.332, "lowest empty": 0.9}, "ωB97M-V_dipole_D": 2.74, "ωB97M-V_SMD_solvation_energy_kJ_per_mol": -196.4, "CCSD_T1_diagnostic": 0.0155, "B3LYP-D4_zero_point_energy_kJ_per_mol": 385.9, "symmetry_number": 2, "searched": {"relaxations by the learned potential": 440, "constitutions ranked by DFT": 12, "forms that DFT began to relax": 8}, "other_forms": [{"form": "[Cu(C₃H₄N₂)₂(H₂O)]⁺", "spin": "singlet", "shape": "T-shaped", "donors": {"ring N of C₃H₄N₂": 2, "H₂O": 1}, "the_ligands'_movable_protons_are_on": {"ring N": 2}, "free_energy_above_it_with_no_outer_waters_kJ_per_mol": {"ωB97M-V": 11.2, "PBE0-D3(BJ)": 12.8, "r²SCAN-D4": 7.4, "LC-ωPBE-D3(BJ)": 14.1}}], "B3LYP-D4_harmonic_wavenumbers_cm⁻¹": "9 38 40 134 135 212 224 224 367 617 620 651 655 682 686 762 764 856 859 892 894 932 932 967 970 1078 1079 1100 1100 1138 1139 1203 1204 1281 1281 1367 1367 1458 1458 1537 1538 1579 1579 3274 3274 3285 3285 3294 3294 3596 3597", "B3LYP-D4_atoms_Å": "Cu 0.000 0.000 0.000; C 1.483 1.772 -3.363; C 0.452 1.410 -2.535; N 0.972 0.717 -1.453; C 2.292 0.662 -1.627; N 2.628 1.290 -2.769; H 1.502 2.317 -4.303; H -0.613 1.598 -2.640; H 3.011 0.188 -0.962; C -2.048 -0.885 3.416; C -1.337 -0.031 2.613; N -0.982 -0.702 1.453; C -1.470 -1.938 1.557; N -2.117 -2.076 2.728; H -2.498 -0.754 4.396; H -1.060 1.005 2.787; H -1.373 -2.732 0.820; H -2.580 -2.926 3.046; H 3.576 1.389 -3.128", "forms_compared_with_outer_waters": {"about": "Each is from its own search, and as DFT left it. Their free energies are by ωB97M-V and the learned potential's vibrations, and are unsure by about 10 kJ/mol. ", "forms": [{"form": "[Cu(C₃H₄N₂)₂]⁺", "spin": "singlet", "shape": "linear", "donors": {"ring N of C₃H₄N₂": 2}, "the_ligands'_movable_protons_are_on": {"ring N": 2}, "free_energy_kJ_per_mol": 0}, {"form": "[Cu(C₃H₄N₂)₂(H₂O)]⁺", "spin": "singlet", "shape": "T-shaped", "donors": {"ring N of C₃H₄N₂": 2, "H₂O": 1}, "the_ligands'_movable_protons_are_on": {"ring N": 2}, "free_energy_kJ_per_mol": 1}]}, "its_clusters_with_outer_waters": [{"hydrogen_bonds_given_to_the_outer_waters": 2, "hydrogen_bonds_taken_from_them": 0, "ωB97M-V_charge_on_them_e": 0.14, "B3LYP-D4_bonds_to_the_centre_Å": {"ring N of C₃H₄N₂": [1.887, 1.89]}, "ωB97M-V_chemical_potential_less_that_with_no_outer_waters_kJ_per_mol": 7.4}], "the_first_cluster's_B3LYP-D4_atoms_Å": "Cu 0.000 0.000 0.000; C 2.321 2.025 -2.683; C 1.166 1.894 -1.953; N 1.194 0.675 -1.295; C 2.345 0.088 -1.628; N 3.044 0.876 -2.462; H 2.682 2.822 -3.328; H 0.330 2.582 -1.856; H 2.693 -0.880 -1.278; C -1.880 -1.018 3.463; C -1.568 -0.086 2.504; N -1.010 -0.739 1.416; C -0.994 -2.038 1.720; N -1.511 -2.238 2.942; H -2.323 -0.919 4.450; H -1.701 0.992 2.522; H -0.603 -2.835 1.094; H -1.503 -3.158 3.417; H 3.984 0.640 -2.822; O 5.596 -0.166 -2.976; H 6.316 0.039 -3.591; H 5.387 -1.129 -3.098; O -0.724 -4.704 3.963; H -0.103 -4.371 4.658; H -1.152 -5.511 4.330; O 3.099 -2.680 4.177; H 2.818 -1.943 3.581; H 3.821 -2.314 4.709; O 2.218 -0.769 2.426; H 1.389 -0.328 2.667; H 2.795 -0.066 2.022; O 4.575 -2.978 -0.284; H 3.640 -2.992 0.070; H 5.044 -3.695 0.167; O 0.940 -5.077 1.793; H 0.420 -5.545 1.122; H 0.320 -4.963 2.556; O 1.074 -3.654 5.733; H 1.801 -3.255 5.191; H 0.706 -2.917 6.244; O 4.888 -2.786 -3.002; H 4.724 -2.922 -2.036; H 4.033 -2.942 -3.430; O 5.622 -0.406 -0.151; H 5.278 -1.330 -0.140; H 5.703 -0.198 -1.106; O 3.840 1.068 1.274; H 4.477 0.565 0.700; H 3.325 1.615 0.662; O 2.063 -2.838 0.580; H 1.662 -3.611 1.042; H 2.041 -2.100 1.231; O -1.921 -6.993 4.990; H -1.854 -7.752 4.388; H -2.874 -6.886 5.138"}], "notes_on_the_results": {"doubts": ["[Cu(C₃H₄N₂)(H₂O)₂]⁺: In a cluster with outer waters: It has an imaginary wavenumber of 164i cm⁻¹, which was counted as real, so it may not be a minimum."]}, "run_times": ["a search by a learned potential (OrbMol-v2, with a cheap continuum), with single points by B3LYP-D4 in C-PCM water in PySCF, 3 runs (3 to 22 atoms): 18 to 229 s each on 8 vCPUs (AMD EPYC, Intel Xeon).", "relaxation of the likeliest forms by B3LYP-D4 in C-PCM water, in PySCF, 5 runs (16 to 25 atoms): 70 to 682 s each on 8 vCPUs (AMD EPYC, Intel Xeon).", "a search by a learned potential (OrbMol-v2, with a cheap continuum), with single points and forces by B3LYP-D4 in C-PCM water in PySCF, 2 runs (19 atoms): 300 to 393 s each on 8 vCPUs (Intel Xeon).", "relaxation of the likeliest forms by B3LYP-D4 in C-PCM water, in PySCF, 2 runs (3 to 9 atoms): 17 to 33 s each on 4 vCPUs (AMD EPYC).", "vibrations by B3LYP-D4 in C-PCM water, in PySCF, 3 runs (3 to 13 atoms): 5 to 334 s each on 4 vCPUs (AMD EPYC).", "def2-TZVPD single points in PySCF, in four functionals in SMD water, and in ωB97M-V also in C-PCM and a vacuum, 10 runs (3 to 22 atoms): 11 to 915 s each on 4 vCPUs (AMD EPYC, Intel Xeon).", "vibrations by B3LYP-D4 in C-PCM water, in PySCF, 4 runs (16 to 22 atoms): 227 to 478 s each on 16 vCPUs (AMD EPYC, Intel Xeon).", "a search of outer waters by a learned potential (OrbMol-v2, with a cheap continuum), 8 runs (45 to 61 atoms): 658 to 1,486 s each on 32 vCPUs (AMD EPYC, Intel Xeon).", "relaxation with outer waters by B3LYP-D4 in C-PCM water, in PySCF, 8 runs (45 to 61 atoms): 362 to 1,653 s each on 16 vCPUs (AMD EPYC, Intel Xeon).", "def2-TZVPD single points in PySCF, in three functionals in SMD water, 4 runs (45 to 52 atoms): 519 to 1,149 s each on 16 vCPUs (AMD EPYC, Intel Xeon).", "def2-TZVPD single points in PySCF, in three functionals in SMD water, 4 runs (55 to 61 atoms): 747 to 1,329 s each on 32 vCPUs (AMD EPYC).", "vibrations with outer waters by B3LYP-D4 in C-PCM water, in PySCF, 7 runs (45 to 55 atoms): 1,220 to 3,192 s each on 32 vCPUs (AMD EPYC, Intel Xeon).", "a search by a learned potential (OrbMol-v2, with a cheap continuum), with single points and forces by B3LYP-D4 in C-PCM water in PySCF, 2 runs (25 atoms): 355 to 409 s each on 16 vCPUs (AMD EPYC).", "a search for forms with more bound waters by a learned potential (OrbMol-v2, with a cheap continuum), with single points by B3LYP-D4 in C-PCM water in PySCF (25 atoms): 69 s on 8 vCPUs (Intel Xeon)."]}